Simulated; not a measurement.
{"formula": "CdZnSe2", "space_group": "Pmn2_1", "property": "electric field gradients and quadrupole couplings", "method": {"name": "r²SCAN+rVV10", "program": "dft", "known_error": "In our tests on 74 crystals, 83 quadrupole couplings of various elements lay typically 10% from the measured ones, and within 25% four times in five, though small ones can be far off."}, "notes": ["The gradients are for atoms at rest. Vzz is the tensor's principal value of largest size. A coupling is the size of eQVzz/h, for the isotope's tabulated quadrupole moment Q (Stone, IAEA, INDC(NDS)-0833, 2021). A site's number counts its element's sites in the structure's order.", "The remaining notes are on the crystal's structure and ground state.", "The gap in r²SCAN+rVV10 is typically 20 to 30% too narrow, by our tests."], "structure": {"cell": {"a": 4.119, "b": 7.26, "c": 6.751}, "sites": [["Cd", "2a", 0, 0.0935, 0], ["Zn", "2a", 0, 0.4228, 0.4973], ["Se", "2a", 0, 0.1042, 0.6106], ["Se", "2a", 0, 0.4351, 0.1325]], "relaxed_in": "r²SCAN+rVV10", "starting_structure": "a calculated one from the Alexandria database"}, "values": {"sites": {"Cd": {"Vzz_1e21_V_per_m2": -2.16, "asymmetry": 0.0}, "Zn": {"Vzz_1e21_V_per_m2": -0.62, "asymmetry": 0.67, "Vzz_axis": "at 32° to its shortest bond (to Se)", "isotope": "67Zn", "quadrupole_coupling_size_MHz": 1.82, "highest_NQR_line_MHz": 0.509}, "Se1": {"Vzz_1e21_V_per_m2": 3.83, "asymmetry": 0.75}, "Se2": {"Vzz_1e21_V_per_m2": -2.37, "asymmetry": 0.13}}}, "ground_state": {"method": "r²SCAN+rVV10", "program": "dft", "energy_above_hull_meV_per_atom": 17, "magnetic_order": "none"}, "notes_on_the_results": {"notes": ["The remaining notes are on the crystal's structure and ground state.", "Another structure of this formula, one built by analogy in space group I-42d, lies 13 meV per atom below the crystal."]}, "run_times": {"this_property": ["r²SCAN+rVV10 single point with electric field gradients (8 atoms, 180 k-points): 25 s on 4 vCPUs (AMD EPYC)."]}}